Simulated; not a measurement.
{"property": "core-level binding energies and their shifts (XPS)", "surface": "hydroxylated monoclinic HfO₂(-111), with 2.3 terminal OH and 2.3 bridging OH per nm²", "species": "CF2 (difluorocarbene), after a reaction on the surface. It is split into CHF (with H from the slab, bonded to the surface's O) and F (bonded to the surface's Hf). Within the adsorbate 1 C–F bond opened. Within the slab 1 O–H bond opened.", "structure_from": "r²SCAN+rVV10 in our DFT code relaxed it, after a search with a learned potential. That search was for the whole adsorbate and met this product on the way, so other products may lie lower, and the barrier to it wasn't calculated. In that functional it lies at -2.97 eV from the clean slab and the free adsorbate.", "series": ["Core levels of the products of the adsorption of CFx on hydroxylated monoclinic HfO₂(-111), with 2.3 terminal OH and 2.3 bridging OH per nm², changing the number of F", "Core levels of the products of the adsorption of CF2 on hydroxylated crystalline oxides, changing the oxide", "Core levels of the products of the adsorption of CF2 on hydroxylated HfO₂, changing its form and face", "Core levels of the products of the adsorption of CF2 on the metals, nitrides and oxides that meet in selective deposition, changing the surface", "Core levels of the products of the adsorption of CF2 on monoclinic HfO₂(-111), changing how the surface is ended"], "slab": "The slab was cut from the bulk crystal, with 3 trilayers, of which the lowest is held. Water was split on it, at places that were sought with the learned potential PET-MAD and ranked in r²SCAN+rVV10. Its back has the same ending, which is held too. Here its cell has 12 H, 78 O, 36 Hf, C and 2 F in all, on 1.31 nm², which makes 0.76 of the added species per nm². A terminal OH can lean over to bridge two Hf at almost no change of energy, so an adsorbate can move it. On the like face of ZrO₂ every OH is bridging.", "definition": "A binding energy is the energy that takes one electron out of that atom's core shell, with the other electrons relaxed and the nuclei held, as in the main line of an X-ray photoelectron spectrum (XPS). It counts from the clean face's vacuum level, with the substrate's own lines held where they are on the clean face, as spectra are aligned in practice. A measured spectrum counts from the sample's Fermi level, and so lies several eV lower, so it's the distances between the lines here, the substrate's included, that compare with one. A shift is this line less the other, so that a positive one is a higher binding energy. Its initial-state part is the change in the depth of the shell's Kohn–Sham level without a hole, and its final-state part is the rest, which is negative where the hole is better screened. Satellites, multiplets and vibrations are left out.", "method": "Plane-wave PAW DFT in VASP 6.6.1, in r²SCAN, HSE06 and PBEsol, all on that one structure, with a cutoff of 450 eV, real-space projectors, Gaussian smearing of 0.05 eV, the Γ point, and the Coulomb kernel cut off across the vacuum. The PAW files are H, O, Hf_sv_GW, C and F. Each energy is the difference of two self-consistent total energies, with and without the hole (ΔSCF). The hole is spherical and has no spin, and the rest of the core is frozen. The runs have no spin. The electron leaves the slab. Our own classical correction turns the thin slab, with a hole in every cell, into a thick solid with one hole. It treats the hole as a charge in a layered dielectric (after Komsa and Pasquarello, Phys. Rev. Lett. 110, 095505, 2013), whose permittivity is the slab's own answer to a field in r²SCAN. With a hole the bands' fillings are held, with few or no empty bands, so VASP's warnings of too few bands and of their order are expected. The energy is minimised until a step gains under 3 meV, or for at most 16 steps (twice, if those still gain over 30), in PBEsol from the ground state's orbitals, and then in each other functional from the last one's. That aims at the state which grows out of the ground state, though where the hole pulls an empty level down, electrons can drift into it. Charges are Bader's, from critic2, and count the hole's own. They're only a rough guide to a shift, since a hole makes its atom's basin swell, and the border between two atoms of one element moves easily. So a species' gain of Bader electrons overstates what the hole draws from the slab, most of all where its atom is bonded to the surface. A bond here is a distance within about 0.4 Å of the sum of two covalent radii.", "scale": "The calculation gives only differences, so each functional is made to match one measured line of each element, which no shift depends on: F 1s at 694.31 eV in HF gas (as given by Beach, 1985); C 1s at 290.84 eV in CH4 gas (as given by Wang and Chong, 2025); Hf 4f7/2 at 14.2 eV from the Fermi level in hafnium (as given by the X-Ray Data Booklet), with HSE06 made to match r²SCAN on HfCl4 gas instead; O 1s at 539.9 eV in H2O gas (as given by Ozaki et al., 2016). ", "known_errors": "Our lab check was on OH, water and small molecules on oxides, half of them on TiO₂. r²SCAN missed 14 measured shifts between two lines of one element in one sample by 0.30 eV on average, or 11% of their mean size (HSE06 by 0.31 eV and PBEsol by 0.29 eV), and by 1.1 at most, and had the right sign in 14 of the 14 of 0.2 eV or more. It missed 4 distances between lines of unlike elements by 0.34 eV on average, or 0.16% (HSE06 by 0.26 eV and PBEsol by 0.53 eV), and by 0.5 at most. That met our own marks. It had no case like this one, with such a species on this sort of substrate, so these values' errors may be larger. A transition metal's own line in a compound is less sure: r²SCAN missed 6 measured shifts of Ti, Cr, Fe and Co between gases by 0.45 eV on average, or 18% (HSE06 by 0.30 eV). The scale of Hf is set in a metallic crystal, and carries over to other materials less well. On such scales r²SCAN's binding energies of gases were off from measurements by -0.1 to +0.1 eV for Sn, -1.2 to -0.3 eV for Ti, -1.1 to -0.3 eV for Cr, +0.3 to +0.4 eV for Fe and +0.2 to +0.9 eV for Co (at most 0.3%), and no other element was tested. A distance between such a line and another element's has that error too, and shifts between like compounds should be surer. On the molecules by which we chose the PAW files, r²SCAN's shifts differed on average from those of all-electron PySCF, whose whole core relaxes, by 0.03 eV for F (3%; 8 molecules; 0.01 eV in the final-state part alone), 0.05 eV for C (1%; 10 molecules; 0.03 eV in the final-state part alone), 0.04 eV for Hf (2%; 3 molecules; 0.25 eV in the final-state part alone) and 0.03 eV for O (2%; 8 molecules; 0.05 eV in the final-state part alone). In tests on a few insulators and semiconductors, a line moved by 0.03 eV on average and 0.16 at most with the holes twice as far apart, at the same coverage (21 holes, in PBEsol); by 0.03 eV on average and 0.10 at most with a thicker slab (9 holes, in PBEsol); by 0.01 eV on average and 0.08 at most with a finer k-mesh (15 holes, in PBEsol); by 0.03 eV on average and 0.13 at most with a cutoff of 600 eV and exact projectors (9 holes, in r²SCAN). Between our thin slabs of one compound, the distance of the substrate's own lines from each other varies by up to about 0.4 eV (0.7 in SrTiO₃). No shift of a surface species from a free molecule was checked against measurements, and such a one also has the error of the face's vacuum level. The lines are for this coverage, and include the field of the species in the other cells. In three PBEsol tests outside metals, a quarter of the coverage moved a line by 0.14 to 0.37 eV, or 14 to 27% of the species' change to the vacuum level. A line also depends on its structure: bonds 0.02 Å shorter moved one molecule's Hf 4f by 0.22 eV.", "substrate": {"about": "Its own lines are of a hole on one atom near the clean slab's middle, which is only 5 Å under its outermost atoms, moved by their initial-state shifts to the mean of that element's atoms there.", "binding_energy_eV": {"Hf 4f7/2": {"r²SCAN": 21.33, "HSE06": 21.31, "PBEsol": 20.97}, "O 1s": {"r²SCAN": 535.2, "HSE06": 535.2, "PBEsol": 535.35}}, "standard_deviation_of_those_atoms'_levels_in_r²SCAN_eV": {"Hf": 0.05, "O": 0.21}, "electronic_permittivity_in_the_slab's_middle_in_r²SCAN": 4.5, "change_of_the_vacuum_level_from_the_clean_face's_in_r²SCAN_eV": 0.01}, "lines": [{"line": "F 1s", "atom": "F1", "which_is": "F, bonded to Hf of the surface", "atoms_like_it_with_itself": 1, "bond_lengths_ang": {"surface Hf": [1.99]}, "height_over_the_clean_face's_outermost_heavy_atom_ang": 0.4, "binding_energy_eV": {"r²SCAN": 689.32, "HSE06": 689.26, "PBEsol": 689.34}, "shifts": [{"from": "free CF2's F bonded to C", "eV": {"r²SCAN": -6.17, "HSE06": -6.21, "PBEsol": -6.19}, "initial-state_part_in_r²SCAN_eV": -3.62, "final-state_part_in_r²SCAN_eV": -2.55}], "in_r²SCAN": {"bader_charge_without_and_with_the_hole_e": [-0.72, 0.01], "species'_gain_of_bader_electrons_with_the_hole": 0.27, "correction_for_the_hole's_images_already_included_eV": 2.49}}, {"line": "C 1s", "atom": "C2", "which_is": "C in CHF, bonded to H and F, and to O of the surface", "atoms_like_it_with_itself": 1, "bond_lengths_ang": {"H": [1.09], "F": [1.31], "surface O": [1.21]}, "height_over_the_clean_face's_outermost_heavy_atom_ang": 0.7, "binding_energy_eV": {"r²SCAN": null, "HSE06": null, "PBEsol": null}}, {"line": "F 1s", "atom": "F3", "which_is": "F in CHF, bonded to C", "atoms_like_it_with_itself": 1, "bond_lengths_ang": {"C": [1.31]}, "height_over_the_clean_face's_outermost_heavy_atom_ang": 1.7, "doubt": "Its energy was slow to settle, probably as electrons drifted into a level that the hole pulls down. So every functional's value may include some or all of that transfer, and a measured line may be split, or lie higher. ", "binding_energy_eV": {"r²SCAN": 693.67, "HSE06": 693.77, "PBEsol": 693.52}, "shifts": [{"from": "free CF2's F bonded to C", "eV": {"r²SCAN": -1.81, "HSE06": -1.69, "PBEsol": -2.01}, "initial-state_part_in_r²SCAN_eV": -0.08, "final-state_part_in_r²SCAN_eV": -1.73}], "in_r²SCAN": {"bader_charge_without_and_with_the_hole_e": [-0.65, 0.07], "species'_gain_of_bader_electrons_with_the_hole": 0.35, "correction_for_the_hole's_images_already_included_eV": 2.66}}, {"line": "Hf 4f7/2", "atom": "Hf4", "which_is": "surface Hf bonded to 6 O, and to F of the species", "atoms_like_it_with_itself": 1, "bond_lengths_ang": {"O": [2.06, 2.07, 2.09, 2.18, 2.18, 2.64], "species F": [1.99]}, "height_over_the_clean_face's_outermost_heavy_atom_ang": -1.6, "binding_energy_eV": {"r²SCAN": 21.54, "HSE06": 21.54, "PBEsol": 21.18}, "shifts": [{"from": "the substrate's own line", "eV": {"r²SCAN": 0.21, "HSE06": 0.23, "PBEsol": 0.21}, "initial-state_part_in_r²SCAN_eV": 0.01, "final-state_part_in_r²SCAN_eV": 0.2}], "in_r²SCAN": {"bader_charge_without_and_with_the_hole_e": [2.67, 2.83], "correction_for_the_hole's_images_already_included_eV": 2.28}}, {"line": "O 1s", "atom": "O5", "which_is": "surface O bonded to 2 Hf, and to C of the species", "atoms_like_it_with_itself": 1, "bond_lengths_ang": {"Hf": [2.23, 2.64], "species C": [1.21]}, "height_over_the_clean_face's_outermost_heavy_atom_ang": -0.4, "doubt": "Its energy was slow to settle, probably as electrons drifted into a level that the hole pulls down. So every functional's value may include some or all of that transfer, and a measured line may be split, or lie higher. ", "binding_energy_eV": {"r²SCAN": 538.94, "HSE06": 539.0, "PBEsol": 538.84}, "shifts": [{"from": "the substrate's own line", "eV": {"r²SCAN": 3.74, "HSE06": 3.8, "PBEsol": 3.5}, "initial-state_part_in_r²SCAN_eV": 2.37, "final-state_part_in_r²SCAN_eV": 1.37}], "in_r²SCAN": {"bader_charge_without_and_with_the_hole_e": [-1.29, -0.75], "correction_for_the_hole's_images_already_included_eV": 2.47}}], "agreement_of_the_functionals": {"shifts_whose_sign_they_agree_on": 4, "shifts_whose_sign_they_disagree_on": 0, "their_mean_span": "0.17 eV, or 6% of the shifts' mean size"}, "clean_face's_top_atoms'_binding_energies_in_r²SCAN_eV": ["O bonded to H and Hf, 0.0 Å deep: 535.96", "Hf bonded to 7 O, 1.9 Å deep: 21.28", "Hf bonded to 7 O, 2.2 Å deep: 21.59", "O bonded to H and 2 Hf, 0.6 Å deep: 536.22", "O bonded to 3 Hf, 1.3 Å deep: 534.75", "O bonded to 3 Hf, 1.2 Å deep: 535.15", "Hf bonded to 6 O, 1.9 Å deep: 21.52", "O bonded to 4 Hf, 2.8 Å deep: 535.51", "O bonded to 3 Hf, 2.0 Å deep: 534.75", "O bonded to 3 Hf, 1.7 Å deep: 535.11", "O bonded to 3 Hf, 3.2 Å deep: 535.19"], "structure": {"about": "In Å, with z along the outward normal. The atoms with lines are numbered, and the rest of the species and the slab's nearest atoms follow.", "cell_ang": [[11.87, 0.0, 0.0], [-4.945, 11.033, 0.0], [0.0, 0.0, 23.0]], "atoms": ["F1 0.00 0.00 0.00", "C2 2.10 -0.46 0.33", "F3 1.99 -1.34 1.29", "Hf4 0.10 0.12 -1.99", "O5 2.26 -0.84 -0.81", "H 2.19 0.57 0.65", "O 1.48 1.63 -2.19", "O -1.60 0.12 -3.16", "O 1.27 -0.86 -3.42", "O 3.35 2.10 -0.25", "O -0.72 -1.90 -1.82", "O -0.91 2.01 -1.61", "Hf 3.02 -1.79 -2.68", "H 4.20 2.07 0.19", "O 4.77 -1.79 -1.55", "O 1.75 -3.33 -2.12", "O 3.91 0.23 -3.00", "H -2.28 -2.03 0.18", "Hf -2.79 -1.51 -2.32", "Hf -2.69 1.96 -2.61", "Hf 0.37 3.49 -2.31", "O 0.10 0.66 -5.46", "Hf 3.47 2.19 -2.26"]}, "run_times": ["the ground state of a slab in VASP, in PBEsol and then r²SCAN and then HSE06, with its answer to a field (129 atoms): 4,139 s on 16 vCPUs (AMD EPYC).", "a core hole of a slab in VASP, in PBEsol and then r²SCAN and then HSE06, 5 runs (129 atoms): 1,751 to 2,248 s each on 16 vCPUs (AMD EPYC, Intel Xeon)."]}